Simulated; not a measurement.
{"formula": "K2HgZnBr6", "space_group": "R3", "property": "band gap", "method": {"name": "HSE06, without phonons or spin–orbit coupling, but for the values that name the coupling", "program": "dft", "known_error": "In our tests on 31 oxides and halides of Zn, Cd, Ga, In, Ge, Sn or Sb, HSE06's gap was nearly always narrower than the measured one, by 0.55 eV on average."}, "notes": ["The change that spin–orbit coupling makes to the gap is from HSE06 made self-consistent with it."], "caution": "The crystal's structure or ground state is in some doubt; see the notes after the results.", "values": {"band_gap_eV": 3.23, "gap_type": "direct", "valence_top_at": "Γ", "conduction_bottom_at": "Γ", "least_direct_gap_eV": 3.23, "band_gap_with_spin_orbit_eV": 3.1, "least_direct_gap_with_spin_orbit_eV": 3.1}, "structure": {"cell": {"a": 7.672, "c": 19.126}, "sites": [["K", "3a", 0, 0, 0], ["K", "3a", 0, 0, 0.492], ["Hg", "3a", 0, 0, 0.2224], ["Zn", "3a", 0, 0, 0.7228], ["Br", "9b", 0.0578, 0.7571, 0.8662], ["Br", "9b", 0.0838, 0.3327, 0.3648]], "relaxed_in": "r²SCAN+rVV10", "starting_structure": "a calculated one from the Alexandria database"}, "ground_state": {"method": "r²SCAN+rVV10", "program": "dft", "energy_above_hull_meV_per_atom": 78, "band_gap_eV": 2.52, "band_gap_with_spin_orbit_eV": 2.4, "magnetic_order": "none"}, "notes_on_the_results": {"notes": ["The remaining notes are on the crystal's structure and ground state.", "The crystal's relaxation moved far from the starting structure."]}, "run_times": {"this_property": ["HSE06 single point with band energies, 2 runs (10 atoms): 21 s (16 k-points, bands at 2 k-points) and 33 s (3×3×3 k-mesh, bands at 4 k-points) on 16 vCPUs (Intel Xeon).", "HSE06+SOC single point with band energies (10 atoms, 16 k-points, bands at 2 k-points): 4.0 min on 16 vCPUs (Intel Xeon).", "Together these used 79 vCPU-minutes."]}}